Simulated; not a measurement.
{"formula": "Sn2TeSe", "space_group": "R3m", "property": "surface energy and work function", "of": {"face": "(0 1 -1 5)", "terminations": ["half a plane of SnTe, with Se at 2.53 Å beneath it as cut", "half a plane of SnTe, with Sn at 0.30 Å beneath it as cut"]}, "method": {"name": "r²SCAN+rVV10 on a slab", "program": "dft", "known_error": "In our r²SCAN tests, work functions were 0.2 eV too low on average and up to 0.7 (37 faces of 16 crystals), and five elements' mean surface energies within 21% of measurement; compounds' are untested."}, "notes": ["The surface stress is rough: in our test on one face of a metal, it went from 0.8 to 1.9 N/m with the mesh and the thickness.", "Layers, chains or molecules can stay where the learned potential left them, with forces under the limit, so the outer atoms' moves are unsure.", "The cut leaves half of one plane on each side, and a face that ends in a whole plane can have very different values.", "The cut breaks 8.2 Sn–Se (2.84 to 3.31 Å) and 2.3 Sn–Te (2.96 Å) bonds per nm², besides 3.5 Sn–Te (3.65 Å) contacts, for the two new faces together.", "The slab's two sides differ, so its energy and stress are their means, and any pair of numbers is in the order of the terminations.", "The slab is bare and stoichiometric. A learned potential (PET-OMat) chose its cut and starting positions, from which r²SCAN+rVV10 relaxed it, with its middle held. A reconstruction may have been missed, and no other thickness was tried.", "The values leave out spin–orbit coupling."], "caution": "Some of these results are doubtful; see the notes after them.", "structure": {"cell": {"a": 4.202, "c": 24.507}, "sites": [["Sn", "3a", 0, 0, 0], ["Sn", "3a", 0, 0, 0.1809], ["Te", "3a", 0, 0, 0.4027], ["Se", "3a", 0, 0, 0.5747]], "relaxed_in": "r²SCAN+rVV10", "starting_structure": "a calculated one from the Alexandria database", "slab": {"atoms": 40, "thickness_A": 14.6, "surface_cell": {"a": 4.2, "b": 20.35, "gamma": 90.0}}}, "values": {"mean_surface_energy_J_per_m2": 0.4, "work_function_eV": [4.71, 3.92], "mean_tensile_surface_stress_averaged_over_directions_N_per_m": 0.0, "outer_atoms_move_out_from_slab_middle_A": [{"Sn": -0.26, "Te": -0.37}, {"Sn": -0.37, "Te": -0.1}]}, "ground_state": {"method": "r²SCAN+rVV10", "program": "dft", "energy_above_hull_meV_per_atom": 86, "magnetic_order": "none"}, "notes_on_the_results": {"notes": ["Relaxing moves Se atoms by up to 1.2 Å, so the values are of a face that has rearranged, and may no longer end as it was cut.", "Another cut of this face gives 0.33 J/m², as the mean of its two sides.", "The remaining notes are on the crystal's structure and ground state.", "Another structure of this formula, one from Alexandria in space group R-3m, lies 54 meV per atom below the crystal.", "The ground state's bands, in r²SCAN+rVV10, touch or overlap only slightly, and that functional can close a real gap."]}, "run_times": {"this_property": ["The learned potential PET-OMat, first guess at the structure, which DFT may not use (4 atoms): 11 s on 4 vCPUs (AMD EPYC).", "The learned potential PET-OMat, screening and relaxations of candidate slabs, 3 runs (at most 112 atoms): from 23 s (1 face) to 2.8 min (13 faces) on 16 vCPUs (AMD EPYC), summing to 4.0 min.", "r²SCAN+rVV10 relaxation in a fixed cell, 6 runs (cell with vacuum): from 9 s (8 atoms, 81 k-points, 5 steps) to 6.3 min (40 atoms, 18 k-points, 11 steps) on 16 vCPUs, summing to 12 min.", "r²SCAN+rVV10 single point, 6 runs: from 33 s (8 atoms, 988 k-points) to 66 s (40 atoms, 39 k-points, cell with vacuum) on 16 vCPUs (AMD EPYC), summing to 4.3 min.", "r²SCAN+rVV10 single point, 5 runs: from 12 s (8 atoms, 169 k-points, cell with vacuum) to 2.8 min (4 atoms, 1,794 k-points) on 4 vCPUs, summing to 5.2 min.", "r²SCAN+rVV10 single point with band energies, 3 runs (cell with vacuum): from 2.5 min (20 atoms, 78 k-points, bands at 24 k-points) to 3.6 min (40 atoms, 39 k-points, bands at 15 k-points) on 16 vCPUs (Intel Xeon), summing to 9.2 min.", "Together these used 8.3 vCPU-hours.", "These runs were for 6 cuts of its faces together."]}}